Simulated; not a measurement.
{"formula": "Ba3Ag2PuO9", "space_group": "P-3m1", "property": "band gap", "method": {"name": "HSE06, without phonons or spin–orbit coupling", "program": "dft", "known_error": "We have no test on such magnets, and in our tests on four magnetic dioxides of actinides HSE06 missed the measured gap by 0.3 eV on average."}, "notes": ["Whether the gap is direct is judged in the zone of the magnetic cell, which is twice as large as the crystal's primitive cell and folds its bands.", "HSE06 with spin–orbit coupling isn't set up here for magnets.", "Spin–orbit coupling, which is left out, splits a partly filled f shell, and may change this gap markedly.", "The remaining notes are on the crystal's structure and ground state.", "A partly filled 5f shell has several states in r²SCAN, and a calculation can end in one that is up to 0.1 eV per atom above the lowest, with another gap and another ranking of the magnetic orders.", "r²SCAN puts the filled 5f levels of plutonium too high and the empty ones too low, which can close a gap.", "Without a U, r²SCAN can turn an insulating oxide or halide with moments into a metal.", "r²SCAN can give a metal moments that are too large, or that the real one lacks, and can choose the wrong order."], "caution": "The crystal's structure or ground state is in some doubt; see the notes after the results.", "structure": {"cell": {"a": 5.952, "c": 7.408}, "sites": [["Ag", "2d", "1/3", "2/3", 0.1642], ["Ba", "1a", 0, 0, 0], ["Ba", "2d", "1/3", "2/3", 0.7011], ["Pu", "1b", 0, 0, 0.5], ["O", "3e", 0.5, 0, 0], ["O", "6i", 0.158, 0.842, 0.3434]], "relaxed_in": "r²SCAN", "starting_structure": "a calculated one from the Alexandria database"}, "values": {"band_gap_eV": 0.17, "gap_type": "indirect", "least_direct_gap_eV": 0.62, "band_gap_with_spin_orbit_eV": null}, "ground_state": {"method": "r²SCAN", "program": "dft", "energy_above_hull_meV_per_atom": 27, "band_gap_eV": 0.0, "band_gap_with_spin_orbit_eV": 0.0, "magnetic_order": "antiferromagnetic"}, "notes_on_the_results": {"notes": ["The remaining notes are on the crystal's structure and ground state.", "The ground state's moments on plutonium are the spins alone, without the orbital moments that spin–orbit coupling brings. The real moments on plutonium, and their order, may be quite different, or they may vanish."]}, "run_times": {"this_property": ["HSE06 single point with band energies, 3 runs (30 atoms, 48 k-points, spin-polarised): from 30 min (bands at 7 k-points) to 98 min (bands at 6 k-points) on 32 vCPUs (Intel Xeon), summing to 3.1 h.", "PBEsol+U single point, 4 runs (30 atoms, 8 k-points, spin-polarised): 40 to 59 s each on 4 vCPUs (Intel Xeon), summing to 3.3 min.", "PBEsol+U search for the lowest filling of the orbitals (30 atoms, 8 k-points, spin-polarised, light settings): 86 s on 4 vCPUs (Intel Xeon).", "Together these used 99 vCPU-hours."]}}